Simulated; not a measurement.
{"formula": "TaNb2V", "space_group": "P4/mmm", "property": "orbital make-up of the electronic states", "method": {"name": "r²SCAN, with Löwdin's projections of the states", "program": "our DFT code", "known_error": "In our tests on 61 crystals, our DFT code and VASP agreed within 0.05 eV on a centre and 1 point on a share nine times in ten, but another choice of orbitals often changes a share by 10 to 60% of itself, and typically moves a centre by 0.1 eV, or by 0.3 for an early metal's d and 0.7 for a metal's p."}, "notes": ["Our DFT code projects the states on free atoms' orbitals, made orthogonal by Löwdin's method, and our own script averages over energy, so counts and shares are approximate.", "A shell's centre is the mean energy of the middle 80% of its filled states, over all its element's atoms, and its marks are the means around their 10% and 90% points. Its count includes its share of the bonds, so a formally empty shell has one too.", "Energies are from the Fermi level, and states are counted down to −17 eV. A shell may have gaps between its marks, so its centre is a mean and needn't be a level. Weight in a distant band can pull a mark far out, and the centre too.", "Densities of states are of both spins, and are converged to about 5%, except beside narrow peaks and in dips. Those at the Fermi level are averaged over about 0.1 eV, so beside a steep edge they take in its tail.", "The rest of the states lies in shells that aren't named, such as most elements' outer s, or in no orbital, as between the atoms. Most metals' empty p shells aren't projected on, so their neighbours' counts and shares take in part of that weight.", "These states are calculated without spin–orbit coupling, which would split Ta 5d.", "The remaining notes are on the crystal's structure and ground state.", "r²SCAN can give a metal moments that are too large, or that the real one lacks, and can choose the wrong order."], "values": {"filled_shells": {"Ta 5d": {"electrons_per_atom": 4.0, "centre_eV": -1.73, "lower_mark_eV": -3.5, "upper_mark_eV": -0.3}, "Nb 4d": {"electrons_per_atom": 4.3, "centre_eV": -1.84, "lower_mark_eV": -3.5, "upper_mark_eV": -0.4}, "V 3d": {"electrons_per_atom": 3.8, "centre_eV": -1.53, "lower_mark_eV": -3.0, "upper_mark_eV": -0.4}}, "states_at_the_fermi_level_per_eV_per_atom": 1.3, "mean_states_per_eV_per_atom_in_ranges_from_the_fermi_level": {"−1.5 to 0 eV": 1.37, "−0.3 to 0 eV": 1.36, "0 to 0.3 eV": 1.11, "0 to 1.5 eV": 0.72}, "shares_at_the_fermi_level_percent": {"Nb 4d": 43, "V 3d": 26, "Ta 5d": 18, "the rest": 13}, "states_at_the_fermi_level_per_eV_per_atom_of_its_element": {"Ta 5d": 0.93, "Nb 4d": 1.12, "V 3d": 1.33}}, "structure": {"cell": {"a": 3.273, "c": 6.424}, "sites": [["Ta", "1a", 0, 0, 0], ["Nb", "2h", 0.5, 0.5, 0.258], ["V", "1b", 0, 0, 0.5]], "relaxed_in": "r²SCAN", "starting_structure": "a calculated one from the Alexandria database"}, "ground_state": {"method": "r²SCAN", "program": "our DFT code", "energy_above_hull_meV_per_atom": 79, "magnetic_order": "antiferromagnetic"}, "notes_on_the_results": {"notes": ["Within 1.5 eV of the Fermi level the density of states, per eV and atom and averaged over about 0.1 eV, is highest (1.68) at the lower end of that range. Within 1.5 eV of the Fermi level it is lowest (0.45) at +1.15 eV."]}, "run_times": {"this_property": ["Our DFT code, r²SCAN single point with density of states (8 atoms, 8×8×8 k-mesh, 15×15×15 k-mesh for the density of states, spin-polarised): 21 s on 16 vCPUs (AMD EPYC)."]}}